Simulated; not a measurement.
{"series": "Exchange of hydroxide, oxide or water for Cl⁻, and a proton, to give Mo(VI) with 2 × chloride, at a net charge of q", "what_changes": "the net charge q, by protons", "about": "These values are gathered from the members' own records, and the series may have further members that aren't given here. A pair of members is compared in the methods that have both. The methods disagree on it if two put it in opposite orders, each by more than any stated margin, and it's otherwise too close to tell if one is within that margin. Signs are counted likewise. A percentage is null where the mean size is within the margin. Agreement between methods doesn't show that they're right.", "quantities": [{"quantity": "log₁₀ K of exchange, with 12 outer waters", "methods_and_checks": ["Single points in def2-TZVPD and SMD water, with any CCSD(T) in a local approximation (DLPNO) and near its basis limit, on B3LYP-D4's structures and vibrations of the lowest forms that a learned potential proposed, at 25 °C. Any CCSD(T) has ωB97M-V's outer waters. All methods share their arrangements, which scatter by about 6 kJ/mol a solute, so small differences between members may be chance. We found too few measured constants of this sort to check it. As a rough guide, this is the check of our binding constants. Against 553 binding constants that were measured, or follow from measured constants, ωB97M-V's values with 12 outer waters were 2.5 powers of ten off on average (50% of their mean size), with a mean error of +1.8.", "The local approximation can err more for a metal's oxo ions than for other species. On seven such reactions it was within 0.04 eV of canonical CCSD(T) for four, and off by 1.0, 2.2 and 2.3 powers of ten for the rest, the last being for HMnO₄'s pKa with no outer waters, which it puts at −2.0 against the canonical −4.3 (about 50% off)."], "members": [{"member": "q = 0", "note": "[MoO₂Cl(OH)(H₂O)₂] + Cl⁻ + H⁺ ⇌ [MoO₂Cl₂(H₂O)₂] + H₂O.", "ωB97M-V": -6.1, "PBE0-D3(BJ)": -7.7, "r²SCAN-D4": -9.5}, {"member": "q = −1", "note": "[MoO₃Cl]⁻ + Cl⁻ + H₂O + H⁺ ⇌ [MoO₂Cl₂(OH)(H₂O)]⁻.", "ωB97M-V": -2.3, "PBE0-D3(BJ)": -6.0, "r²SCAN-D4": -4.0, "CCSD(T)": -1.9}]}, {"quantity": "log₁₀ K of exchange, with no outer waters", "methods_and_checks": ["Single points in def2-TZVPD and SMD water, with any CCSD(T) in a local approximation (DLPNO) and near its basis limit, on B3LYP-D4's structures and vibrations of the lowest forms that a learned potential proposed, at 25 °C. Each species' form was chosen by ωB97M-V, allowing for outer waters, and so needn't be its lowest without them, or in another method. We found too few measured constants of this sort to check it. As a rough guide, this is the check of our binding constants. Against 553 binding constants that were measured, or follow from measured constants, ωB97M-V's values with no outer waters were 9.3 powers of ten off on average (185% of their mean size), with a mean error of +9.3.", "The local approximation can err more for a metal's oxo ions than for other species. On seven such reactions it was within 0.04 eV of canonical CCSD(T) for four, and off by 1.0, 2.2 and 2.3 powers of ten for the rest, the last being for HMnO₄'s pKa with no outer waters, which it puts at −2.0 against the canonical −4.3 (about 50% off)."], "members": [{"member": "q = 0", "note": "[MoO₂Cl(OH)(H₂O)₂] + Cl⁻ + H⁺ ⇌ [MoO₂Cl₂(H₂O)₂] + H₂O.", "ωB97M-V": 3.0, "PBE0-D3(BJ)": 6.2, "r²SCAN-D4": 4.4, "LC-ωPBE-D3(BJ)": 6.2}, {"member": "q = −1", "note": "[MoO₃Cl]⁻ + Cl⁻ + H₂O + H⁺ ⇌ [MoO₂Cl₂(OH)(H₂O)]⁻.", "ωB97M-V": 0.1, "PBE0-D3(BJ)": 1.4, "r²SCAN-D4": 2.0, "LC-ωPBE-D3(BJ)": 2.5, "CCSD(T)": 2.1}]}, {"quantity": "the product's shortest bond from the centre to that ligand, in Å", "methods_and_checks": ["B3LYP-D4 in C-PCM water, with no outer waters. Each species' form was chosen by ωB97M-V, allowing for outer waters, and so needn't be its lowest without them, or in another method."], "members": [{"member": "q = 0", "note": "In [MoO₂Cl₂(H₂O)₂].", "B3LYP-D4": 2.365}, {"member": "q = −1", "note": "In [MoO₂Cl₂(OH)(H₂O)]⁻.", "B3LYP-D4": 2.429}]}]}